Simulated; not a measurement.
{"formula": "SrCa3Pd", "space_group": "Pm", "property": "electric field gradients and quadrupole couplings", "method": {"name": "r²SCAN", "program": "our DFT code", "known_error": "In our tests on 74 crystals, 83 quadrupole couplings of various elements lay typically 10% from the measured ones, and within 25% four times in five, though small ones can be far off."}, "notes": ["The gradients are for atoms at rest. Vzz is the tensor's principal value of largest size. A coupling is the size of eQVzz/h, for the isotope's tabulated quadrupole moment Q (Stone, IAEA, INDC(NDS)-0833, 2021). A site's number counts its element's sites in the structure's order."], "caution": "Some of these results are doubtful; see the notes after them.", "structure": {"cell": {"a": 9.585, "b": 4.014, "c": 9.759, "beta": 102.75}, "sites": [["Sr", "1a", 0, 0, 0], ["Sr", "1a", 0.1397, 0, 0.3947], ["Ca", "1a", 0.322, 0, 0.796], ["Ca", "1a", 0.7309, 0, 0.2949], ["Ca", "1b", 0.3692, 0.5, 0.1514], ["Ca", "1b", 0.5297, 0.5, 0.5569], ["Ca", "1b", 0.6681, 0.5, 0.9414], ["Ca", "1b", 0.9166, 0.5, 0.644], ["Pd", "1a", 0.7212, 0, 0.7316], ["Pd", "1b", 0.9174, 0.5, 0.2126]], "relaxed_in": "r²SCAN", "starting_structure": "a calculated one from the Alexandria database"}, "values": {"sites": {"Sr1": {"Vzz_1e21_V_per_m2": -1.14, "asymmetry": 0.45, "isotope": "87Sr", "quadrupole_coupling_size_MHz": 8.44, "highest_NQR_line_MHz": 1.38}, "Sr2": {"Vzz_1e21_V_per_m2": 2.66, "asymmetry": 0.11, "isotope": "87Sr", "quadrupole_coupling_size_MHz": 19.6, "highest_NQR_line_MHz": 3.26}, "Ca1": {"Vzz_1e21_V_per_m2": 0.52, "asymmetry": 0.74, "Vzz_axis": "towards a neighbouring Sr", "isotope": "43Ca", "quadrupole_coupling_size_MHz": 0.511, "highest_NQR_line_MHz": 0.103}, "Ca2": {"Vzz_1e21_V_per_m2": 1.68, "asymmetry": 0.36, "Vzz_axis": "at 84° to its shortest bond (to Pd)", "isotope": "43Ca", "quadrupole_coupling_size_MHz": 1.65, "highest_NQR_line_MHz": 0.349}, "Ca3": {"Vzz_1e21_V_per_m2": 0.47, "asymmetry": 0.54, "Vzz_axis": "at 66° to its shortest bond (to Ca)", "isotope": "43Ca", "quadrupole_coupling_size_MHz": 0.46, "highest_NQR_line_MHz": 0.096}, "Ca4": {"Vzz_1e21_V_per_m2": 1.4, "asymmetry": 0.33, "Vzz_axis": "at 85° to its shortest bond (to Pd)", "isotope": "43Ca", "quadrupole_coupling_size_MHz": 1.38, "highest_NQR_line_MHz": 0.293}, "Ca5": {"Vzz_1e21_V_per_m2": 1.26, "asymmetry": 0.79, "Vzz_axis": "at 75° to its shortest bond (to Pd)", "isotope": "43Ca", "quadrupole_coupling_size_MHz": 1.24, "highest_NQR_line_MHz": 0.248}, "Ca6": {"Vzz_1e21_V_per_m2": 1.87, "asymmetry": 0.14, "Vzz_axis": "at 89° to its shortest bond (to Pd)", "isotope": "43Ca", "quadrupole_coupling_size_MHz": 1.84, "highest_NQR_line_MHz": 0.394}, "Pd1": {"Vzz_1e21_V_per_m2": 2.86, "asymmetry": 0.71, "isotope": "105Pd", "quadrupole_coupling_size_MHz": 45.7, "highest_NQR_line_MHz": 12.7}, "Pd2": {"Vzz_1e21_V_per_m2": 3.56, "asymmetry": 0.39, "isotope": "105Pd", "quadrupole_coupling_size_MHz": 56.8, "highest_NQR_line_MHz": 16.6}}}, "ground_state": {"method": "r²SCAN", "program": "our DFT code", "energy_above_hull_meV_per_atom": 49, "magnetic_order": "none"}, "notes_on_the_results": {"notes": ["The gradient at Pd1 and Pd2 is what is left of large parts that cancel. In our repeats of gradients over 0.3 × 10²¹ V/m² that passed our other checks, our DFT code's and VASP's sizes differed by over a quarter at 3 of 36 sites of Pd and 12 of 55 of Pt.", "At Sr1, Sr2, Pd1 and Pd2, a coarser mesh of k-points may change the gradient by up to a quarter, or by 0.04 × 10²¹ V/m² where it is small."]}, "run_times": {"this_property": ["Our DFT code, r²SCAN single point with electric field gradients, 2 runs (10 atoms): 35 s (528 k-points) and 69 s (1,078 k-points) on 16 vCPUs (Intel Xeon)."]}}